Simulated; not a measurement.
{"formula": "K2V3O8", "space_group": "P4bm", "property": "surface energy and band edges", "of": {"face": "(1 0 1)", "terminations": ["O, with V at 0.10 Å beneath it as cut", "O, with KVO at 0.32 Å beneath it as cut"]}, "method": {"name": "r²SCAN+U (U = 1 eV on V) on a slab", "program": "dft"}, "notes": ["The cut parts a slightly buckled plane of atoms, and a face that ends in the whole plane can have very different values.", "The cut breaks 15.3 K–O (2.77 to 3.52 Å) and 4.4 V–O (1.63 to 1.95 Å) bonds per nm², for the two new faces together.", "The slab's two sides differ, so its energy and stress are their means, and any pair of numbers is in the order of the terminations.", "With a U, the d or f electrons at a face may have several states, and no other was sought.", "The slab is bare and stoichiometric. A learned potential (PET-OMat) chose its cut.", "The remaining notes are on the crystal's structure and ground state.", "r²SCAN+U can choose the wrong magnetic order, or give one to a crystal that really has none.", "A U can give moments to a compound with one d electron that really has none, as it does the metal SrVO₃, and VO₂, whose ions really pair."], "caution": "Some of these results are doubtful; see the notes after them.", "values": {"mean_surface_energy_J_per_m2": null, "ionisation_energy_eV": null, "electron_affinity_eV": null}, "structure": {"cell": {"a": 8.872, "c": 5.282}, "sites": [["K", "4c", 0.1691, 0.6691, 0], ["V", "2a", 0, 0, 0.461], ["V", "4c", 0.3659, 0.8659, 0.4685], ["O", "2a", 0, 0, 0.7639], ["O", "2b", 0.5, 0, 0.3465], ["O", "4c", 0.3693, 0.8693, 0.7777], ["O", "8d", 0.0866, 0.1921, 0.3533]], "relaxed_in": "r²SCAN+U (U = 1 eV on V)", "starting_structure": "a calculated one from the Materials Project", "slab": {"atoms": 130, "thickness_A": 22.7, "surface_cell": {"a": 8.87, "b": 10.33, "gamma": 90.0}}}, "ground_state": {"method": "r²SCAN+U", "program": "dft", "energy_above_hull_meV_per_atom": 0, "magnetic_order": "ferromagnetic", "kind_of_order_is_decided_in_this_method": false}, "notes_on_the_results": {"notes": ["Those differ slightly, which adds to the error of any difference between the runs, and can by itself fail a check.", "As cut, the slab has an electric field inside, from a polar cut or from charge that passes between its sides, and it wasn't relaxed. Another termination of this face needn't have one. Such a field tilts a slab's levels, and makes its energy depend on its thickness. So its figures are unreliable, and none is given as a value.", "The remaining notes are on the crystal's structure and ground state.", "The magnetic order is undecided, since the lowest states are too close to rank with confidence."], "on_the_method": {"known_error": "None applies, since it gives no value."}}, "run_times": {"this_property": ["The learned potential PET-OMat, first guess at the structure, which DFT may not use (26 atoms): 7 s on 4 vCPUs (Intel Xeon).", "The learned potential PET-OMat, screening and relaxations of candidate slabs, 8 runs: from 13 s (at most 96 atoms) to 6.6 min (at most 96 atoms, 6 faces) on 16 vCPUs, summing to 28 min.", "r²SCAN+U single point (78 atoms, 9 k-points, spin-polarised, cell with vacuum): 20 min on 16 vCPUs (AMD EPYC).", "r²SCAN+U single point, 2 runs (spin-polarised, cell with vacuum): 19 min (130 atoms, 6 k-points) and 39 min (78 atoms, 49 k-points) on 32 vCPUs (Intel Xeon).", "r²SCAN+U single point, 4 runs (26 atoms, spin-polarised): from 32 s (36 k-points) to 46 s (48 k-points) on 4 vCPUs (AMD EPYC), summing to 2.5 min.", "r²SCAN+U single point, 14 runs (spin-polarised): from 26 s (26 atoms, 60 k-points) to 32 min (182 atoms, 6 k-points, cell with vacuum) on 16 vCPUs, summing to 73 min.", "r²SCAN+U single point, 3 runs (spin-polarised, cell with vacuum): from 19 min (156 atoms, 28 k-points) to 37 min (130 atoms, 42 k-points) on 32 vCPUs (AMD EPYC), summing to 81 min.", "r²SCAN+U relaxation in a fixed cell, 5 runs (spin-polarised): from 49 s (26 atoms, 36 k-points, 6 steps) to 11 min (78 atoms, 8 k-points, cell with vacuum, 27 steps) on 16 vCPUs (AMD EPYC), summing to 20 min.", "r²SCAN+U single point with band energies, 2 runs (78 atoms, 12 k-points, bands at 29 k-points, spin-polarised, cell with vacuum): 4.7 min each on 16 vCPUs (AMD EPYC).", "r²SCAN+U single point with band energies (26 atoms, 16 k-points, bands at 1 k-point, spin-polarised): 22 s on 4 vCPUs (AMD EPYC).", "HSE06 single point with band energies (26 atoms, 16 k-points, bands at 2 k-points, spin-polarised): 50 s on 16 vCPUs (AMD EPYC).", "HSE06 single point, 2 runs (52 atoms, 6 k-points, spin-polarised, cell with vacuum): 62 to 67 min each on 16 vCPUs (AMD EPYC).", "r²SCAN+U single point, out of memory (130 atoms, 42 k-points, spin-polarised, cell with vacuum): 63 s on 32 vCPUs (AMD EPYC).", "Together these used 150 vCPU-hours.", "These runs were for 7 cuts of its faces together."]}}